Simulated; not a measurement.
{"formula": "ScNi4Ir", "space_group": "F-43m", "property": "magnetic moments under pressure", "method": {"name": "r²SCAN, from cells of slightly less and more volume with the shape and atoms relaxed, at 0 K", "program": "dft", "known_error": "In our tests of r²SCAN on three strongly magnetic metals, the net moment's fall with pressure was within 12% of the measured one in two of them, but three times too small in YFe₂, and in 29 crystals whose d ln m/d ln V was 1 or more, another meta-GGA found no magnetic order in half, and typically differed by a factor of two in the rest."}, "notes": ["The values leave out spin–orbit coupling.", "The remaining notes are on the crystal's structure and ground state.", "r²SCAN can give a metal moments that are too large, or that the real one lacks, and can choose the wrong order."], "structure": {"cell": {"a": 6.682}, "sites": [["Sc", "4a", 0, 0, 0], ["Ni", "16e", 0.6239, 0.6239, 0.6239], ["Ir", "4c", 0.25, 0.25, 0.25]], "relaxed_in": "r²SCAN", "starting_structure": "a calculated one from the Alexandria database"}, "values": {"log_moment_slope_with_log_volume": 1.33, "hydrostatic_bulk_modulus_GPa": 204}, "ground_state": {"method": "r²SCAN", "program": "dft", "energy_above_hull_meV_per_atom": 65, "magnetic_order": "ferromagnetic"}, "notes_on_the_results": {"notes": ["With 2% less and more volume (steps of 0.02 in ln V), and the shape and atoms relaxed, in the same magnetic order, the pressure changes by +4.28 and −3.90 GPa, which is a bulk modulus of 204 GPa.", "The integral of the spin density's size, which is 0.57 μB per atom, changes by −2.68% when squeezed and by +2.63% when stretched, so d ln m/d ln V is 1.33. The net moment changes by −0.049 and +0.047 μB per formula unit."]}, "run_times": {"this_property": ["r²SCAN relaxation in a fixed cell, 3 runs (6 atoms, 11×11×11 k-mesh, spin-polarised, 3 steps): 12 to 15 s each on 16 vCPUs (AMD EPYC), summing to 40 s."]}}